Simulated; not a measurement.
{"formula": "Sr3VN3", "space_group": "P6_3/m", "property": "spin–orbit splittings at the band edges", "method": {"name": "r²SCAN with spin–orbit coupling", "program": "dft", "known_error": "In our tests on 11 semiconductors with no atom heavier than tellurium, r²SCAN's split-off energies were typically 5% under the measured ones (in Carrier and Wei, arXiv:cond-mat/0403409), while its gaps are usually too narrow, and its spin splittings have had only one test against measurement (Sakano et al., arXiv:1205.3005)."}, "notes": ["The bands, and so the gap, were made self-consistent with spin–orbit coupling, with no atom moved.", "The crystal has an inversion, which with time reversal keeps every level twofold, so no band's spins are split."], "caution": "The crystal's structure or ground state is in some doubt; see the notes after the results.", "values": {"r²SCAN_gap_without_the_coupling_eV": 0.48, "r²SCAN_gap_with_the_coupling_eV": 0.48, "valence_top_at": "H", "conduction_bottom_at": "K", "valence_spin_splitting_meV": 0, "valence_spin_splitting_coefficient_α_eV_Å": 0, "conduction_spin_splitting_meV": 0, "conduction_spin_splitting_coefficient_α_eV_Å": 0}, "structure": {"cell": {"a": 7.706, "c": 5.368}, "sites": [["Sr", "6h", 0.3693, 0.0946, 0.25], ["V", "2c", "1/3", "2/3", 0.25], ["N", "6h", 0.1235, 0.7094, 0.25]], "relaxed_in": "r²SCAN", "starting_structure": "a calculated one from the Alexandria database"}, "ground_state": {"method": "r²SCAN", "program": "dft", "energy_above_hull_meV_per_atom": 70, "magnetic_order": "none"}, "notes_on_the_results": {"notes": ["Without the coupling, neither edge is a threefold level that lies clear of the other bands, so no split-off energy is given.", "The remaining notes are on the crystal's structure and ground state.", "In r²SCAN, a gap as narrow as this crystal's is often half the real one, or less."]}, "run_times": {"this_property": ["r²SCAN+SOC single point with band energies (14 atoms, 80 k-points, with a search for the band edges over many further k-points): 12 s on 16 vCPUs (AMD EPYC)."]}}